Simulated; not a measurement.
{"formula": "La6Ir3Pd", "space_group": "P2_1/m", "property": "plasma frequency and Fermi velocity", "method": {"name": "r²SCAN", "program": "The DFT code and BoltzTraP2 26.3.1", "known_error": "In our tests on 28 metals, its plasma frequencies missed the measured ones by 13% in the median and were mostly too high, most of all in the magnets Fe and FeSn, at 1.7 and 2.6 times the measured."}, "notes": ["BoltzTraP2 interpolated the bands from 14916 irreducible k-points. The sums over the Fermi surface are at 300 K, without spin–orbit coupling. The plasma frequency is Drude's, unscreened. All electrons are taken to have one mean free path λ, which isn't calculated. Correlations that make electrons heavier are left out."], "structure": {"cell": {"a": 12.132, "b": 4.241, "c": 12.199, "beta": 110.15}, "sites": [["La", "2e", 0.0495, 0.25, 0.3885], ["La", "2e", 0.2338, 0.25, 0.7732], ["La", "2e", 0.4057, 0.25, 0.5695], ["La", "2e", 0.4446, 0.25, 0.1035], ["La", "2e", 0.7395, 0.25, 0.7296], ["La", "2e", 0.903, 0.25, 0.054], ["Ir", "2e", 0.4213, 0.25, 0.3396], ["Ir", "2e", 0.6698, 0.25, 0.0564], ["Ir", "2e", 0.9958, 0.25, 0.7909], ["Pd", "2e", 0.8082, 0.25, 0.4395]], "relaxed_in": "r²SCAN", "starting_structure": "a calculated one from the Alexandria database"}, "values": {"plasma_frequency_eV": 1.96, "rms_fermi_velocity_1e5_m_per_s": 2.66, "resistivity_times_mean_free_path_1e-16_ohm_m2": 36.5, "lowest_plasma_frequency_eV": 1.89, "highest_plasma_frequency_eV": 1.99, "resistivity_times_mean_free_path_along_best_axis_1e-16_ohm_m2": 34.3, "resistivity_times_mean_free_path_along_worst_axis_1e-16_ohm_m2": 39.9}, "ground_state": {"method": "r²SCAN", "program": "dft", "energy_above_hull_meV_per_atom": 3, "magnetic_order": "none"}, "notes_on_the_results": {"notes": ["The plasma frequency is 1.89 eV at 9° from c and 1.99 across that direction, with a root mean square of 1.96. On their own k-mesh, these sums have 0.61 states per eV and atom at the Fermi level.", "The resistivity times λ is 34.3 × 10⁻¹⁶ Ω m² along b, 35.8 normal to the bc plane and 39.9 along c, with a harmonic mean of 36.5."]}, "run_times": {"this_property": ["r²SCAN single point with band energies, 44 runs (20 atoms, 84 k-points): from 37 s (bands at 44 k-points) to 3.4 min (bands at 678 k-points) on 16 vCPUs, summing to 84 min.", "BoltzTraP2, band interpolation and Boltzmann transport, 5 runs (20 atoms): from 2 s (9 bands, 44 irreducible k-points) to 14 s (10 bands, 1,955 irreducible k-points) on 4 vCPUs (Intel Xeon), summing to 28 s.", "BoltzTraP2, band interpolation and Boltzmann transport, 2 runs (20 atoms, 10 bands): 68 s (5,392 irreducible k-points) and 14 min (14,916 irreducible k-points) on 32 vCPUs (Intel Xeon).", "Together these used 30 vCPU-hours."]}}